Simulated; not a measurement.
{"formula": "Sr2Ta2O7", "space_group": "Cmcm", "property": "electronic permittivity and Born charges", "method": {"name": "HSE06 perturbation theory, with the ions held, on the structure from r²SCAN", "program": "dft", "known_error": "In our tests of HSE06 on 19 crystals without moments, the electronic permittivity was typically 2% from the measured one, and at worst 35% too low."}, "notes": ["The indices and the reflectance, at normal incidence, hold well below the gap and above the vibrations, and the polarisability is by Clausius and Mossotti's relation. A single permittivity is a mean over directions, and the single index and the reflectance follow from the mean electronic permittivity. The principal indices are listed lowest first, and the birefringence is their spread.", "Tensors have x along a and y in the plane of a and b, and a Born tensor is that of the atom at its site's listed position, with a row for each direction of the field. An element's sites are numbered in the structure's order.", "The structure's stability wasn't tested in HSE06.", "The values leave out spin–orbit coupling.", "The remaining notes are on the crystal's structure and ground state.", "In a wide-gap oxide of Ti, V, Nb, Ta, Mo or W, the gap in r²SCAN is typically 0 to 15% below the measured edge of absorption, by our tests."], "values": {"electronic_permittivity": 3.9, "refractive_index": 1.97, "principal_refractive_indices": [1.927, 1.996, 1.998], "birefringence": 0.071, "reflectance_below_the_gap": 0.107, "electronic_polarisability_Å3_per_formula_unit": 18.1, "electronic_permittivity_tensor": [[3.98, 0, 0], [0, 3.71, 0], [0, 0, 3.99]], "born_charges_e": [{"site": "Sr1", "mean": 2.68, "tensor": [[2.57, 0, 0], [0, 2.73, 0], [0, 0, 2.73]]}, {"site": "Sr2", "mean": 2.43, "tensor": [[2.54, 0, 0], [0, 2.17, 0], [0, 0, 2.58]]}, {"site": "Ta1", "mean": 6.62, "tensor": [[7.18, 0, 0], [0, 6.54, 0], [0, 0, 6.12]]}, {"site": "Ta2", "mean": 7.0, "tensor": [[7.35, 0, 0], [0, 5.77, 0], [0, 0, 7.88]]}, {"site": "O1", "mean": -2.8, "tensor": [[-1.93, 0, 0], [0, -2.98, 1.38], [0, 1.66, -3.49]]}, {"site": "O2", "mean": -2.88, "tensor": [[-5.58, 0, 0], [0, -1.34, 0], [0, 0, -1.74]]}, {"site": "O3", "mean": -2.82, "tensor": [[-5.51, 0, 0], [0, -1.67, 0], [0, 0, -1.27]]}, {"site": "O4", "mean": -2.74, "tensor": [[-1.63, 0, 0], [0, -2.95, -1.7], [0, -1.83, -3.66]]}, {"site": "O5", "mean": -2.37, "tensor": [[-1.69, 0, 0], [0, -2.66, 1.03], [0, 1.07, -2.75]]}]}, "structure": {"cell": {"a": 3.958, "b": 27.316, "c": 5.702}, "sites": [["Sr", "4c", 0, 0.2865, 0.25], ["Sr", "4c", 0, 0.5533, 0.25], ["Ta", "4c", 0, 0.1597, 0.25], ["Ta", "4c", 0, 0.945, 0.25], ["O", "4a", 0, 0, 0], ["O", "4c", 0, 0.453, 0.25], ["O", "4c", 0, 0.6493, 0.25], ["O", "8f", 0, 0.0992, 0.008], ["O", "8f", 0, 0.2063, 0.0119]], "relaxed_in": "r²SCAN", "starting_structure": "a calculated one from the Materials Project"}, "ground_state": {"method": "r²SCAN", "program": "dft", "energy_above_hull_meV_per_atom": 0, "magnetic_order": "none"}, "notes_on_the_results": {"notes": ["The field's k-mesh was a little too coarse. So the response is corrected by two thirds of the change that r²SCAN shows from that mesh to a converged one, since HSE06's electronic permittivity changed by about that share in our tests. Uncorrected, its mean is 3.88."]}, "run_times": {"this_property": ["HSE06 single point (22 atoms, 15 k-points): 28 s on 16 vCPUs (AMD EPYC).", "HSE06 DFPT permittivity and Born charges with their ground state (22 atoms, 15 k-points): 5.7 min on 16 vCPUs (AMD EPYC).", "r²SCAN DFPT permittivity and Born charges with their ground state, 2 runs (22 atoms): 28 s (15 k-points) and 4.1 min (40 k-points, 384-point k-mesh for the field's response in a reduced basis) on 16 vCPUs (AMD EPYC).", "Together these used 2.8 vCPU-hours."]}}